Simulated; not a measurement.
{"series": "on several surfaces: Hf(NMe₂)₄ dissociates at its bond to NMe₂", "what_changes": "the surface", "about": "These values are gathered from the members' own records, and the series may have further members that aren't given here. A pair of members is compared in the methods that have both. The methods disagree on it if two put it in opposite orders, each by more than any stated margin, and it's otherwise too close to tell if one is within that margin. Signs are counted likewise. A percentage is null where the mean size is within the margin. Agreement between methods doesn't show that they're right.", "quantities": [{"quantity": "the adsorption energy, in eV", "methods_and_checks": ["Plane-wave PAW DFT on slabs in VASP 6.6.1, with no zero-point terms. A learned potential proposed the structures, r²SCAN+rVV10 converged them, and any other method is a single point on those. This sort of step missed our check against measurements. Against 2 measured activation energies of water's and methanol's sticking on Si(001), with zero-point terms added, r²SCAN+rVV10 was off by 0.45 eV on average (123% of their mean size), and too low in each. On the same structures the error was 0.27 eV (74%) in HSE06-D3(BJ), 0.33 eV (92%) in rev-vdW-DF2, 0.15 eV (40%) in RPBE. An apparent activation energy of sticking is only a rough measure of the saddle's energy from the gas. No precursor was checked. These checks, and any counts of repeated searches, are from calculations in our DFT code, another code. On our DFT code's structures for 81 cases, VASP's barriers and energies differed from that code's by a mean 0.016 eV in r²SCAN+rVV10 (1.4% of their mean size), by 0.009 eV or less in HSE06-D3(BJ) and RPBE (under 1%), and by 0.031 eV in rev-vdW-DF2 (3%). In the 38 quickest of 64 cases that were repeated whole, r²SCAN+rVV10's values differed by a median 0.013 eV (1%). But three of those searches ended with another path or site, and had values up to fourfold, or 1.5 eV, apart. RPBE has no dispersion term, so can put a state that dispersion binds, as it does a large adsorbed molecule, far too high. The methods' agreement is therefore also counted without it."], "members": [{"member": "a free monolayer of MoS₂, with one top S in 16 missing", "r²SCAN+rVV10": -0.86, "HSE06-D3(BJ)": -1.18, "rev-vdW-DF2": -0.85, "RPBE": 0.75}, {"member": "a free monolayer of h-BN", "r²SCAN+rVV10": -0.66, "HSE06-D3(BJ)": -0.68, "rev-vdW-DF2": -0.61, "RPBE": 0.92}, {"member": "bare amorphous InGaZnO₄", "note": "Its own record lists a doubt. It lies at whichever site of one amorphous patch its own search chose, so a difference from another member can be that of their sites.", "r²SCAN+rVV10": -4.49, "HSE06-D3(BJ)": -4.25, "rev-vdW-DF2": -3.69, "RPBE": -0.47}], "agreement": {"margin": 0.03, "all methods but RPBE": {"on_each_member's_sign": {"agree": 3, "disagree": 0}, "on_each_pair's_order": {"agree": 3, "disagree": 0}}, "all methods": {"on_each_member's_sign": {"agree": 1, "disagree": 2}, "on_each_pair's_order": {"agree": 3, "disagree": 0}}, "HSE06-D3(BJ) against r²SCAN+rVV10": {"on_each_member's_sign": {"agree": 3, "disagree": 0}, "on_each_pair's_order": {"agree": 3, "disagree": 0}, "mean_difference": -0.0333, "mean_absolute_difference_as_percent_of_the_mean_size": 9.7, "mean_absolute_difference_in_changes_between_members_as_percent_of_their_mean_size": 14.6}, "rev-vdW-DF2 against r²SCAN+rVV10": {"on_each_member's_sign": {"agree": 3, "disagree": 0}, "on_each_pair's_order": {"agree": 3, "disagree": 0}, "mean_difference": 0.287, "mean_absolute_difference_as_percent_of_the_mean_size": 14.3, "mean_absolute_difference_in_changes_between_members_as_percent_of_their_mean_size": 20.6}, "RPBE against r²SCAN+rVV10": {"on_each_member's_sign": {"agree": 1, "disagree": 2}, "on_each_pair's_order": {"agree": 3, "disagree": 0}, "mean_difference": 2.4, "mean_absolute_difference_as_percent_of_the_mean_size": 120.0, "mean_absolute_difference_in_changes_between_members_as_percent_of_their_mean_size": 63.7}}}, {"quantity": "the reaction energy, in eV", "methods_and_checks": ["Plane-wave PAW DFT on slabs in VASP 6.6.1, with no zero-point terms. A learned potential proposed the structures, r²SCAN+rVV10 converged them, and any other method is a single point on those. This sort of step missed our check against measurements. Against 2 measured activation energies of water's and methanol's sticking on Si(001), with zero-point terms added, r²SCAN+rVV10 was off by 0.45 eV on average (123% of their mean size), and too low in each. On the same structures the error was 0.27 eV (74%) in HSE06-D3(BJ), 0.33 eV (92%) in rev-vdW-DF2, 0.15 eV (40%) in RPBE. An apparent activation energy of sticking is only a rough measure of the saddle's energy from the gas. No precursor was checked. These checks, and any counts of repeated searches, are from calculations in our DFT code, another code. On our DFT code's structures for 81 cases, VASP's barriers and energies differed from that code's by a mean 0.016 eV in r²SCAN+rVV10 (1.4% of their mean size), by 0.009 eV or less in HSE06-D3(BJ) and RPBE (under 1%), and by 0.031 eV in rev-vdW-DF2 (3%). In the 38 quickest of 64 cases that were repeated whole, r²SCAN+rVV10's values differed by a median 0.013 eV (1%). But three of those searches ended with another path or site, and had values up to fourfold, or 1.5 eV, apart. RPBE has no dispersion term, so can put a state that dispersion binds, as it does a large adsorbed molecule, far too high. The methods' agreement is therefore also counted without it."], "members": [{"member": "a free monolayer of MoS₂, with one top S in 16 missing", "r²SCAN+rVV10": 0.56, "HSE06-D3(BJ)": -0.14, "rev-vdW-DF2": 0.55, "RPBE": 3.79}, {"member": "a free monolayer of h-BN", "r²SCAN+rVV10": 0.91, "HSE06-D3(BJ)": 0.92, "rev-vdW-DF2": 0.78, "RPBE": 3.08}, {"member": "bare amorphous HfO₂", "note": "Its own record lists a doubt. It lies at whichever site of one amorphous patch its own search chose, so a difference from another member can be that of their sites.", "r²SCAN+rVV10": -4.52, "HSE06-D3(BJ)": -4.68, "rev-vdW-DF2": -3.88, "RPBE": -0.9}, {"member": "bare amorphous InGaZnO₄", "note": "Its own record lists a doubt. In RPBE another of its products lies lower. It lies at whichever site of one amorphous patch its own search chose, so a difference from another member can be that of their sites.", "r²SCAN+rVV10": -4.73, "HSE06-D3(BJ)": -4.47, "rev-vdW-DF2": -4.08, "RPBE": -1.19}], "agreement": {"margin": 0.03, "all methods but RPBE": {"on_each_member's_sign": {"agree": 3, "disagree": 1}, "on_each_pair's_order": {"agree": 5, "disagree": 1}}, "all methods": {"on_each_member's_sign": {"agree": 3, "disagree": 1}, "on_each_pair's_order": {"agree": 4, "disagree": 2}}, "HSE06-D3(BJ) against r²SCAN+rVV10": {"on_each_member's_sign": {"agree": 3, "disagree": 1}, "on_each_pair's_order": {"agree": 5, "disagree": 1}, "mean_difference": -0.147, "mean_absolute_difference_as_percent_of_the_mean_size": 10.5, "mean_absolute_difference_in_changes_between_members_as_percent_of_their_mean_size": 13.9}, "rev-vdW-DF2 against r²SCAN+rVV10": {"on_each_member's_sign": {"agree": 4, "disagree": 0}, "on_each_pair's_order": {"agree": 6, "disagree": 0}, "mean_difference": 0.287, "mean_absolute_difference_as_percent_of_the_mean_size": 13.3, "mean_absolute_difference_in_changes_between_members_as_percent_of_their_mean_size": 13.6}, "RPBE against r²SCAN+rVV10": {"on_each_member's_sign": {"agree": 4, "disagree": 0}, "on_each_pair's_order": {"agree": 5, "disagree": 1}, "mean_difference": 3.14, "mean_absolute_difference_as_percent_of_the_mean_size": 117.2, "mean_absolute_difference_in_changes_between_members_as_percent_of_their_mean_size": 21.2}}}]}